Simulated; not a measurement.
{"formula": "Mn2Ge", "space_group": "P6_3/mmc", "property": "orbital make-up of the electronic states", "method": {"name": "r²SCAN, with Löwdin's projections of the states", "program": "our DFT code", "known_error": "In our tests on 61 crystals, our DFT code and VASP agreed within 0.05 eV on a centre and 1 point on a share nine times in ten, but another choice of orbitals often changes a share by 10 to 60% of itself, and typically moves a centre by 0.1 eV, or by 0.3 for an early metal's d and 0.7 for a metal's p."}, "notes": ["Our DFT code projects the states on free atoms' orbitals, made orthogonal by Löwdin's method, and our own script averages over energy, so counts and shares are approximate.", "A shell's centre is the mean energy of the middle 80% of its filled states, over all its element's atoms, and its marks are the means around their 10% and 90% points. Its count includes its share of the bonds, so a formally empty shell has one too.", "Energies are from the Fermi level, and states are counted down to −12 eV, or −17 for Ge 4s and Ge 4p. A shell may have gaps between its marks, so its centre is a mean and needn't be a level. Weight in a distant band can pull a mark far out, and the centre too.", "Densities of states are of both spins, and are converged to about 5%, except beside narrow peaks and in dips. Those at the Fermi level are averaged over about 0.1 eV, so beside a steep edge they take in its tail.", "The rest of the states lies in shells that aren't named, such as most elements' outer s, or in no orbital, as between the atoms. Most metals' empty p shells aren't projected on, so their neighbours' counts and shares take in part of that weight.", "The remaining notes are on the crystal's structure and ground state.", "A real form can lie above another if it is made at high pressure or temperature. DFT can also misrank two forms, as r²SCAN puts rutile above anatase, and hcp Co above bcc.", "A non-collinear magnetic order, of which none was calculated, may be lower.", "r²SCAN can give a metal moments that are too large, or that the real one lacks, and can choose the wrong order.", "r²SCAN's large moments on Mn made several metals' volumes over 5% too large in our tests."], "caution": "The crystal's structure or ground state is in some doubt; see the notes after the results.", "structure": {"cell": {"a": 4.325, "c": 5.344}, "sites": [["Mn", "2a", 0, 0, 0], ["Mn", "2c", "1/3", "2/3", 0.25], ["Ge", "2d", "1/3", "2/3", 0.75]], "relaxed_in": "r²SCAN", "starting_structure": "a calculated one from the Materials Project"}, "values": {"filled_shells": {"Mn 3d": {"electrons_per_atom": 5.7, "centre_eV": -2.98, "lower_mark_eV": -4.8, "upper_mark_eV": -1.1}, "Ge 4s": {"electrons_per_atom": 1.5, "centre_eV": -9.65, "lower_mark_eV": -11.1, "upper_mark_eV": -4.6}, "Ge 4p": {"electrons_per_atom": 3.5, "centre_eV": -3.98, "lower_mark_eV": -6.4, "upper_mark_eV": -1.2}}, "states_at_the_fermi_level_per_eV_per_atom": 0.41, "mean_states_per_eV_per_atom_in_ranges_from_the_fermi_level": {"−1.5 to 0 eV": 0.55, "−0.3 to 0 eV": 0.39, "0 to 0.3 eV": 0.49, "0 to 1.5 eV": 0.74}, "shares_at_the_fermi_level_percent": {"Mn 3d": 72, "Ge 4p": 16, "Ge 4s": 2, "the rest": 10}, "states_at_the_fermi_level_per_eV_per_atom_of_its_element": {"Mn 3d": 0.44, "Ge 4s": 0.027, "Ge 4p": 0.2}}, "ground_state": {"method": "r²SCAN", "program": "our DFT code", "energy_above_hull_meV_per_atom": 29, "magnetic_order": "antiferromagnetic"}, "notes_on_the_results": {"notes": ["Within 1.5 eV of the Fermi level the density of states, per eV and atom and averaged over about 0.1 eV, is highest (1.00) at +1.30 eV. Within 1.5 eV of the Fermi level it is lowest (0.38) at −0.30 eV.", "The remaining notes are on the crystal's structure and ground state.", "Another structure of this formula, one built by analogy with a form of Ni₂Ge, in space group Pnma, lies 15 meV per atom below the crystal.", "In its magnetic order, a distortion strains the crystal by up to 0.7% and shifts atoms by up to 0.04 Å, which is averaged out in the structure that is given."]}, "run_times": {"this_property": ["Our DFT code, r²SCAN single point with density of states (12 atoms, 280 k-points, 1,620-point k-mesh for the density of states, spin-polarised): 62 s on 16 vCPUs (AMD EPYC)."]}}